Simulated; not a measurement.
{"formula": "Cs2V2O(PO4)2", "space_group": "P-1", "property": "effective masses", "method": {"name": "r²SCAN+U without spin–orbit coupling or phonons, as the bare bands' conductivity masses, averaged over each edge's carriers at 300 K", "program": "The DFT code and BoltzTraP2 26.3.1"}, "notes": ["A carrier's mass is the harmonic mean over directions.", "The distance to the next band is the least at one k-point, among the states within 0.1 eV of the edge.", "The moments are held in their order, which a real crystal may have lost at 300 K. Another order, even of nearly the same energy, can halve or double a heavy mass.", "Values are capped at 50 mₑ. A heavier mass is only rough, and the interpolation's noise can make it far too light.", "These masses can depend strongly on the U, and with the same U two codes differed by a quarter in one of our tests. Real carriers in such a crystal may hop as small polarons, which are left out.", "Coordinates of k are in the reciprocal axes of the conventional cell.", "The remaining notes are on the crystal's structure and ground state.", "In our tests on oxides, the gap in r²SCAN with a U missed measured ones by 0.5 eV on average, and was about as often too wide as too narrow.", "r²SCAN+U can choose the wrong magnetic order, or give one to a crystal that really has none."], "caution": "Some of these results are doubtful; see the notes after them.", "structure": {"cell": {"a": 4.945, "b": 7.301, "c": 8.194, "alpha": 96.37, "beta": 106.43, "gamma": 108.22}, "sites": [["Cs", "2i", 0.2176, 0.7992, 0.6447], ["V", "2i", 0.1623, 0.2492, 0.9729], ["P", "2i", 0.3799, 0.6497, 0.2362], ["O", "1a", 0, 0, 0], ["O", "2i", 0.0735, 0.6789, 0.2193], ["O", "2i", 0.309, 0.4226, 0.1991], ["O", "2i", 0.3929, 0.2454, 0.5878], ["O", "2i", 0.4734, 0.7279, 0.0826]], "relaxed_in": "r²SCAN+U (U = 1 eV on V)", "starting_structure": "a calculated one from the Open Quantum Materials Database"}, "values": {"electron_mass_mₑ": 5.2, "electron_masses_by_direction_mₑ": {"at 9° from [110]": 2.2, "at 14° from [1−10]": 8.9, "normal to the ab plane": "over 50"}, "electron_density_of_states_mass_mₑ": 7.3, "effective_density_of_conduction_states_at_300_K_per_cm3": 4.9e+20, "conduction_bottom_at": "zone-boundary point k = (0.5, −0.5, 0)", "distance_to_the_next_conduction_band_of_its_spin_eV": 0.24, "hole_mass_mₑ": "over 50", "hole_masses_by_direction_mₑ": {"at 22° from the normal to the bc plane": "over 50", "at 12° from b": "over 50", "normal to the ab plane": "over 50"}, "hole_density_of_states_mass_mₑ": 27, "effective_density_of_valence_states_at_300_K_per_cm3": 3.5e+21, "valence_top_at": "zone-boundary point k = (0.5, 0, 0)", "distance_to_the_next_valence_band_of_its_spin_eV": 0.07}, "ground_state": {"method": "r²SCAN+U", "program": "dft", "energy_above_hull_meV_per_atom": 52, "magnetic_order": "antiferromagnetic"}, "notes_on_the_results": {"notes": ["Electrons, whose edge lies at the zone-boundary point k = (0.5, −0.5, 0): 2.16 mₑ at 9° from [110], 8.87 at 14° from [1−10] and 730 normal to the ab plane, with a harmonic mean of 5.21. Their density-of-states mass, with all bands and valleys, is 7.27 mₑ. At the edge's own wavevector, the next band of its spin lies 0.40 eV higher. Among the states within 0.1 eV of the edge, that vertical distance falls to about 0.24 eV.", "Holes, whose edge lies at the zone-boundary point k = (0.5, 0, 0): 57 mₑ at 22° from the normal to the bc plane, 110 at 12° from b and 1500 normal to the ab plane, with a harmonic mean of 110. Their density-of-states mass, with all bands and valleys, is 26.9 mₑ. At the edge's own wavevector, the next band of its spin lies 0.35 eV lower. Among the states within 0.1 eV of the edge, that vertical distance falls to about 0.07 eV."], "on_the_method": {"known_error": "We have no test on magnets or on bands as narrow as its electrons' and holes', whose masses depend strongly on the functional and the U, and whose real carriers often hop as small polarons."}}, "run_times": {"this_property": ["r²SCAN+U single point with band energies, 4 runs (15 atoms, 168 k-points, spin-polarised): from 72 s (bands at 114 k-points) to 2.4 min (bands at 320 k-points) on 16 vCPUs (Intel Xeon), summing to 6.6 min.", "BoltzTraP2, band interpolation and Boltzmann transport (15 atoms, 10 bands, 375 irreducible k-points): 4 s on 4 vCPUs (AMD EPYC).", "Together these used 1.8 vCPU-hours."]}}